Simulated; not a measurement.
{"formula": "Sc5NpN6", "space_group": "C2/m", "property": "magnetic ground state among collinear orders", "method": {"name": "r²SCAN", "program": "dft", "known_error": "On compounds of Ce, Yb and the actinides in our tests, it told rightly whether a magnet has a net moment or is an antiferromagnet in 29 of 41, and gave moments to 30 of 43 that have no magnetic order."}, "notes": ["The moments are spins alone, and a site's is that within a sphere whose radius is about 0.4 of its atom's shortest bond.", "A label such as Sc3 counts that element's sites, in the structure's order.", "The values with spin–orbit coupling rest on a further run, with no atom moved and the spins started along c. All the others leave it out. A small change in an actinide's spin doesn't show that the coupling matters little.", "A partly filled 5f shell has several states in r²SCAN, and a calculation can end in one that is up to 0.1 eV per atom above the lowest, with another gap and another ranking of the magnetic orders. In our tests, r²SCAN's volumes for metals with moments on uranium, plutonium or americium ran from 6% too small to 15% too large.", "The moments on neptunium are the spins alone, without the orbital moment, which opposes the spin and is usually as large or larger. The real moments on neptunium, and their order, may be quite different, and in many such metals they vanish.", "The fillings of the 5f orbitals in these states weren't compared, so some of the difference between them may not be a coupling of the spins.", "DFT can miss strong correlation in the 5f bands of neptunium, so the real states at the Fermi level may be quite different.", "r²SCAN can give a metal moments that are too large, or that the real one lacks, and can choose the wrong order."], "caution": "Some of these results are doubtful; see the notes after them.", "structure": {"cell": {"a": 5.611, "b": 9.73, "c": 5.604, "beta": 109.37}, "sites": [["Sc", "2a", 0, 0, 0], ["Sc", "4g", 0, 0.3298, 0], ["Sc", "4h", 0, 0.1661, 0.5], ["Np", "2d", 0, 0.5, 0.5], ["N", "4i", 0.2456, 0, 0.7512], ["N", "8j", 0.2538, 0.3308, 0.7537]], "relaxed_in": "r²SCAN", "starting_structure": "a calculated one from the Alexandria database"}, "values": {"magnetic_order": "antiferromagnetic", "kind_of_order_is_decided_in_this_method": true, "net_moment_μB_per_formula_unit": 0.0, "site_moments_μB": {"Sc3": [0.04, -0.04], "Np": [2.47, -2.47], "N1": [0.03, -0.03]}, "with_spin_orbit": {"sizes_of_spin_moments_μB": {"Np": 2.29}}, "without_it_on_the_same_k_points": {"sizes_of_spin_moments_μB": {"Np": 2.47}}, "list_of_orders": [{"order": "the ground state's order (spins opposed in 1/4 of the Np–Np pairs at 5.61 Å and all at 6.48 Å)", "energy_meV_per_magnetic_atom": -157}, {"order": "spins opposed in 3/4 of the Np–Np pairs at 5.61 Å and all at 6.48 Å", "energy_meV_per_magnetic_atom": -154}, {"order": "spins opposed in half of the Np–Np pairs at 5.61 Å and none at 6.48 Å", "energy_meV_per_magnetic_atom": -8.3}, {"order": "spins opposed in half of the Np–Np pairs at 5.61 Å and all at 6.48 Å", "energy_meV_per_magnetic_atom": -5.8}, {"order": "parallel spins", "energy_meV_per_magnetic_atom": 0}]}, "ground_state": {"method": "r²SCAN", "program": "dft", "energy_above_hull_meV_per_atom": 32}, "notes_on_the_results": {"notes": ["By their coarse meshes of k-points, the list's energies can be several meV off.", "Spins are opposed in 1/4 of the Np–Np pairs at 5.61 Å and in all at 6.48 Å. The spins form alternating (001) layers, 5.3 Å apart.", "This is the lowest state found from seven collinear starts. The list's distances and energies, per Np, are from rougher runs with fewer k-points, on the structure relaxed from parallel spins. With the two compared states relaxed and with the full k-points, this state lies 156 meV per Np below parallel spins. The list leaves out further states, from −3.1 up."]}}